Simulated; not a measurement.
{"formula": "GeS", "space_group": "P6_3mc", "property": "lattice thermal conductivity", "of": {"temperature_K": 300}, "method": {"name": "the phonons' Boltzmann equation with three-phonon, four-phonon and isotope scattering, and wave-like tunnelling between branches, on forces from r²SCAN+rVV10", "program": "The DFT code, phono3py 4.13 and FourPhonon 1.3, with our own scripts for the force constants", "known_error": "In our test of r²SCAN+rVV10 near 300 K on 14 crystals of layers or chains, and none of molecules, it was typically a factor of 1.4 from the measured value, and mostly too high."}, "notes": ["The conductivity is a mean over directions, for the perfect lattice as it is at 0 K, whether or not that survives to this temperature.", "The force constants were fitted to the forces in 108 randomly displaced supercells, with Born charges found by perturbation theory with r²SCAN.", "Across weak bonds the value is the least sure: in three layered crystals, other random supercells moved it by 11 to 24%, and the ratio of the best direction to the worst by up to 37%.", "The strongest bonds set the cubic forces' share, which says little of a loosely held atom.", "The carriers' medians are weighted by the heat that each mode carries, and that of the free path needn't be the product of the other two. These medians follow whichever modes still carry the heat, so more scattering can raise them.", "The carriers' speed along a direction is only its part that way, and the figures that name no direction are of the mean.", "Branches are counted from the lowest at each wavevector.", "The phonons' mesh has 3,969 wavevectors, and a listed mode's share of the heat is that of all its equivalent wavevectors together. The modes nearest Γ also stand for the longer waves that the mesh misses, so their shares, and those of the lowest frequencies, depend on the mesh.", "Tunnelling between branches is in the conductivity, and is left out of the shares of the heat and of the medians.", "The grains' walls are taken to scatter every phonon. The values by axis within one grain include tunnelling.", "Wavevectors q are in the reciprocal axes of the conventional cell."], "caution": "The crystal's structure or ground state is in some doubt; see the notes after the results.", "structure": {"cell": {"a": 3.485, "c": 8.922}, "sites": [["Ge", "2a", 0, 0, 0], ["S", "2b", "1/3", "2/3", 0.1505]], "relaxed_in": "r²SCAN+rVV10", "starting_structure": "a calculated one from the Alexandria database"}, "values": {"conductivity_W_per_m_K": 4.7, "conductivity_by_axis_W_per_m_K": {"a": 6.3, "b": 6.3, "c": 1.4}, "isotopically_pure_conductivity_W_per_m_K": 4.8, "conductivity_in_100_nm_grains_W_per_m_K": 3.6, "conductivity_by_axis_within_one_100_nm_grain_W_per_m_K": {"a": 4.7, "b": 4.7, "c": 1.3}, "frequency_below_which_heat_is_carried_in_100_nm_grains_cm-1": {"50%": 73, "90%": 117}, "percent_of_heat_by_the_lowest_three_branches_in_100_nm_grains": 55, "lattice_thermal_diffusivity_mm2_per_s": 2.9, "isochoric_heat_capacity_MJ_per_m3_K": 1.63, "heat_carriers": {"median_free_path_nm": 12, "median_speed_km_per_s": 2.3, "median_lifetime_ps": 4.6, "percent_of_heat_capacity_that_carries_half_the_heat": 5.9}, "heat_carriers_along_the_best_direction": {"median_speed_km_per_s": 2.0, "median_lifetime_ps": 4.8, "percent_of_heat_capacity_that_carries_half_the_heat": 3.0}, "heat_carriers_along_the_worst_direction": {"median_speed_km_per_s": 1.4, "median_lifetime_ps": 3.2, "percent_of_heat_capacity_that_carries_half_the_heat": 2.4}, "frequency_below_which_heat_is_carried_cm-1": {"50%": 62, "90%": 112}, "percent_of_heat_by_frequency_cm-1": {"0 to 20": 8, "20 to 40": 23, "40 to 60": 18, "60 to 80": 15, "80 to 100": 17, "100 to 120": 13, "120 to 140": 3, "over 140": 4}, "percent_of_heat_by_branch": {"1": 11, "2": 20, "3": 32, "4": 11, "5": 13, "6": 10, "7 to 12": 4}, "modes_that_carry_the_most_heat": [{"branch": 3, "at": "q = (1/21, 0, 0)", "equivalent_wavevectors": 6, "frequency_cm-1": 25, "speed_km_per_s": 4.7, "lifetime_ps": 100, "percent_of_heat": 6.5}, {"branch": 3, "at": "q = (1/21, 0, 1/9)", "equivalent_wavevectors": 12, "frequency_cm-1": 28, "speed_km_per_s": 4.5, "lifetime_ps": 44, "percent_of_heat": 4.0}, {"branch": 2, "at": "q = (1/21, 0, 0)", "equivalent_wavevectors": 6, "frequency_cm-1": 15, "speed_km_per_s": 2.8, "lifetime_ps": 170, "percent_of_heat": 3.9}, {"branch": 2, "at": "q = (1/21, 0, 1/9)", "equivalent_wavevectors": 12, "frequency_cm-1": 16, "speed_km_per_s": 2.7, "lifetime_ps": 67, "percent_of_heat": 2.2}, {"branch": 3, "at": "q = (1/21, 0, 2/9)", "equivalent_wavevectors": 12, "frequency_cm-1": 32, "speed_km_per_s": 4.1, "lifetime_ps": 22, "percent_of_heat": 1.3}, {"branch": 2, "at": "q = (1/21, 1/21, 1/9)", "equivalent_wavevectors": 12, "frequency_cm-1": 28, "speed_km_per_s": 2.8, "lifetime_ps": 34, "percent_of_heat": 1.1}, {"branch": 2, "at": "q = (1/21, 1/21, 0)", "equivalent_wavevectors": 6, "frequency_cm-1": 27, "speed_km_per_s": 2.9, "lifetime_ps": 46, "percent_of_heat": 0.8}, {"branch": 2, "at": "q = (2/21, 0, 1/9)", "equivalent_wavevectors": 12, "frequency_cm-1": 30, "speed_km_per_s": 2.5, "lifetime_ps": 30, "percent_of_heat": 0.7}], "heat_capacity_weighted_anharmonic_linewidth_percent_of_frequency": 2.7, "cubic_forces_at_classical_thermal_displacements_percent_of_harmonic": 16, "four_phonon_percent_of_heat_carrying_phonons_scattering": 8, "tunnelling_percent_of_conductivity": 2}, "measured": ["Measured on GeS (Pnma): thermal conductivity 2 W/(m K) (single crystal, 298 K, approximate)."], "ground_state": {"method": "r²SCAN+rVV10", "program": "dft", "energy_above_hull_meV_per_atom": 85, "magnetic_order": "none"}, "notes_on_the_results": {"notes": ["The conductivity would be 10% higher without four-phonon scattering, and 9% lower in the relaxation-time approximation.", "Our own correction for the longest sound waves, which phono3py's mesh samples poorly, gives 7% of the conductivity.", "By the fitted force constants, the lowest optical mode at Γ is 38 cm⁻¹, moving the atoms mostly perpendicular to c, with 71% of its kinetic energy on Ge and 29% on S; and the lowest mode of the waves that double the cell, at A, is 27 cm⁻¹, moving the atoms mostly perpendicular to c, with 70% of its kinetic energy on Ge and 30% on S. Under 40 cm⁻¹ the fit can be off by tens of cm⁻¹, and can hide a weak instability. A mode can be low because its atoms are heavy, so these shares needn't show which atom is held most loosely.", "A separate calculation of its harmonic spectrum, by frozen waves, found no imaginary mode at its own wavevectors.", "The remaining notes are on the crystal's structure and ground state.", "Another structure of this formula, a measured one (COD 2107064) in space group Pnma, lies 65 meV per atom below the crystal.", "At its size, the gap in r²SCAN+rVV10 is typically 20 to 40% too narrow, by our tests, and can be under half the real one."]}, "run_times": {"this_property": ["Drawing of randomly displaced supercells: 1 s on 4 vCPUs (Intel Xeon).", "r²SCAN+rVV10 single point, 38 runs: from 5 s (32 atoms, 12 k-points) to 15 s (32 atoms, 28 k-points) on 16 vCPUs, summing to 5.4 min.", "r²SCAN+rVV10 single point, 74 runs: from 9 s (20 atoms, 12 k-points) to 20 s (28 atoms, 10 k-points) on 4 vCPUs, summing to 16 min.", "r²SCAN DFPT permittivity and Born charges with their ground state (4 atoms, 192 k-points, further k-points of its own for the field's response): 18 s on 4 vCPUs (Intel Xeon).", "phono3py and FourPhonon, phonon Boltzmann transport with three-phonon scattering and randomly sampled four-phonon processes, after a fit of force constants to given forces (4 atoms, 3,969 three-phonon q-points): 4.6 min on 16 vCPUs (Intel Xeon).", "Together these used 3.8 vCPU-hours."]}}